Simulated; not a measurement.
{"formula": "Zr3Ge2", "space_group": "P4/mbm", "property": "optical response and colour of a metal", "method": {"name": "r²SCAN", "program": "dft", "known_error": "In our tests on 21 metals, its reflectance near 633 nm missed the measured one by 4 percentage points in the median, but by 19 to 28 in copper, TiN and AuAl₂, and in an earlier test by 38 in VN."}, "notes": ["The spectrum is that of independent particles, without local fields or spin–orbit coupling. The free electrons' damping isn't calculated, but taken as 0.1 eV. The transitions between bands are smeared by 0.1 eV, and their lifetimes, which would smooth peaks and dips, are left out.", "A reflectance is a flat surface's at normal incidence, and the colour is that of its mirror reflection in daylight. They and ε are means over polarisations. The film is free-standing and has that mean ε, and the sunlight is AM1.5G. The sphere is far smaller than the wavelength, and a value for a range is a mean over photon energy.", "The lowest plasmon is taken as the first energy at which ε₁ rises through zero with an ε₂ under 2, or under 5 if that zero is sharp. The strongest peak of energy loss can lie far higher. Over 8 eV ε₁ often grazes zero, so the plasmon can be many eV wide, and another zero could have counted. Its energy hasn't been tested against measurement."], "values": {"unscreened_plasma_energy_of_free_electrons_eV": 3.4, "least_unscreened_plasma_energy_over_polarisations_eV": 3.24, "polarisation_of_plasmon_and_onset": "along c", "lowest_plasmon_eV": 17.88, "interband_onset_eV": null, "reflectance_percent": {"450 nm": 44, "550 nm": 48, "633 nm": 48, "650 nm": 47}, "permittivity_at_633_nm": {"ε1": 5.9, "ε2": 18}, "interband_ε2": {"0.5 eV": 48, "0.75 eV": 35, "1 eV": 27, "1.25 eV": 20, "1.5 eV": 19, "2 eV": 18, "3 eV": 14, "5 eV": 12}, "colour_CIELAB": {"L*": 75, "a*": -1, "b*": 4, "C*": 4}, "sunlight_absorbed_by_an_opaque_piece_percent": 48, "daylight_through_a_10_nm_film_percent": 26, "width_of_hyperbolic_range_eV": 0.0, "absorption_of_a_small_sphere_in_water_um2_per_um3": {"400 to 700 nm": 14, "700 to 1350 nm": 6.2}, "mean_interband_ε2_from_800_to_2500_nm": 29}, "structure": {"cell": {"a": 7.212, "c": 3.747}, "sites": [["Zr", "2a", 0, 0, 0], ["Zr", "4h", 0.171, 0.671, 0.5], ["Ge", "4g", 0.3712, 0.8712, 0]], "relaxed_in": "r²SCAN", "starting_structure": "a calculated one from the Alexandria database"}, "ground_state": {"method": "r²SCAN", "program": "dft", "energy_above_hull_meV_per_atom": 0, "magnetic_order": "none"}, "notes_on_the_results": {"notes": ["The free electrons' plasma energy is 3.40 eV (3.2 across c and 3.7 along c). The plasmon is given for light polarised along c, where the crystal conducts best. That polarisation's ε₁ first rises through zero at 1.17 eV, but with an ε₂ of 17 that is too damped to count as a plasmon. The lowest zero that is sharp, or has little loss, is the plasmon at 17.88 eV.", "Up to 8 eV, the mean ε₂ of the transitions between bands has a local peak of 12 at 6.1 eV. For light polarised along c, the ε₂ of the transitions between bands is already over 1 at 0.3 eV, the lowest energy that is looked at, so no onset is given. A clear window, in which it stays under 1 just above the plasmon, is looked for only where the plasmon lies under 5 eV.", "The absorption of a small sphere of it in water has no strong, clear peak between 0.5 and 5 eV, but rises to 36 μm² per μm³ by 5 eV. The sphere's plasmon needs ε₁ near −3.5 and a small ε₂.", "From 5.04 eV to 5.64 eV, ε₁ is negative for one polarisation and positive for another, and that is the widest of several such stretches. But to count as hyperbolic it has to be larger in size than ε₂ in both, and no such range is 0.05 eV wide. Within that stretch it comes nearest at 5.12 eV, where ε is 1.7 + 12i across c and −1.9 + 14i along c."]}, "run_times": {"this_property": ["r²SCAN single point with independent-particle optics (10 atoms, 300 k-points, 87 empty bands): 16 min on 4 vCPUs (AMD EPYC)."]}}